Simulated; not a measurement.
{"material": "amorphous Ga₀.₉Ta₀.₁O₁.₆ on 4H-SiC", "family": "amorphous insulators on GaN and silicon carbide", "design": {"channel": "4H-SiC", "host": "Ga", "guest": "Ta", "share": 0.1, "nitrogen": 0}, "what": "one cell of amorphous Ga₀.₉Ta₀.₁O₁.₆", "formula": "Ga41Ta5O74", "method": "Quenched from the melt with the learned potential PET-MAD, which also gave the vibrations, and relaxed with its cell in r²SCAN (our DFT code). The gap with vibrations is from one snapshot, so its difference from the gap at rest is noisy. A gap is at Γ. It passes over one filled level for every 20 anions, and up to as many empty ones that are spread over fewer than ten atoms. The optical permittivity is from r²SCAN in VASP.", "check_against_measurements": {"summary": "Barriers for holes were compared with 18 photoemission values from three groups, mostly of simple oxides on GaN. A change of insulator within one group's values was 0.63 eV off, against 1.03 eV for predicting no change, but among the metal oxides alone it was hardly better than predicting no change. Barriers for electrons failed the same check (1.6 eV off, no better than no change), and oxynitrides, the interface's own dipole and the other properties are unchecked.", "properties": {"barrier for holes": {"bar": "missed, with an error in a change of 0.63 eV, where 0.5 was allowed and predicting no change gives 1.03", "least_change_taken_as_resolved": "0.65 eV"}}, "failed": {"barrier for electrons": "an error in a change of 1.63 eV, against a bar of 0.50 and 1.60 for predicting no change"}}, "known_limit": "Against 12 measured cases on GaN and SiC, ten of this method's conduction edges were within about 0.8 eV, as often high as low. MgO's was about 3 eV too low, and that of an oxide of Al and Ti 1.5 eV too high. So a change in the barrier for electrons between insulators was no better than predicting none.", "caveats": ["By our own rule, a cell is partly crystallised if its cations' strongest Bragg peak is over half a perfect crystal's. Glassy ones have 0.15 to 0.4 of it, and some lie between.", "The hybrid's gaps of these glasses can miss those of real films by about 2 eV either way. Silica's is 9.9 eV against a measured 8.9 (Afanas'ev and Stesmans, 2000), and MgO's barriers on GaN are 2.3 eV for holes and 0.1 for electrons, against a measured 1.2 and 2.8 (Supardan and colleagues, 2019)."], "quench_ps": 15.0, "partly_crystallised": false, "density_g_cm3": 5.455, "optical_permittivity_zz": 3.481, "gap_ev": {"r2scan": 3.037, "hse06": 4.192, "dielectric_dependent_pbe0": 5.308, "dielectric_dependent_pbe0_with_vibrations": 5.18}, "cations": {"Ga": {"anions_around": 4.537, "median_bond_angstrom": 1.896}, "Ta": {"anions_around": 5.8, "median_bond_angstrom": 1.981}}, "largest_force_left_ev_angstrom": 0.058, "structure_from_learned_potential": {"lattice_angstrom": [[11.476, 0.0, 0.0], [0.0, 11.476, 0.0], [0.0, 0.0, 11.476]], "sites_fractional": [["O", 0.0286, 0.4153, 0.1312], ["Ga", 0.5787, 0.4056, 0.3214], ["Ga", 0.8751, 0.7061, 0.1681], ["Ga", 0.4313, 0.5005, 0.1217], ["Ta", 0.7687, 0.6349, 0.6318], ["O", 0.2194, 0.6451, 0.3061], ["O", 0.3227, 0.1339, 0.0313], ["O", 0.8843, 0.0032, 0.4268], ["O", 0.9034, 0.2959, 0.279], ["Ga", 0.2717, 0.288, 0.0739], ["O", 0.224, 0.5356, 0.7606], ["Ga", 0.7921, 0.4263, 0.8509], ["O", 0.3872, 0.3791, 0.7246], ["O", 0.7096, 0.4275, 0.4054], ["Ga", 0.2554, 0.9095, 0.5952], ["Ga", 0.9975, 0.7063, 0.4479], ["O", 0.9132, 0.4106, 0.4993], ["Ga", 0.4509, 0.1129, 0.9274], ["O", 0.2972, 0.0654, 0.6513], ["Ga", 0.5534, 0.9557, 0.1738], ["O", 0.1211, 0.0088, 0.5484], ["O", 0.9902, 0.5772, 0.343], ["O", 0.3118, 0.4019, 0.1924], ["O", 0.7793, 0.1979, 0.4832], ["O", 0.3139, 0.4911, 0.479], ["O", 0.8141, 0.7074, 0.0164], ["Ga", 0.9018, 0.165, 0.384], ["O", 0.0483, 0.8259, 0.3428], ["Ga", 0.5905, 0.3454, 0.0028], ["O", 0.4225, 0.8869, 0.6241], ["O", 0.4232, 0.3799, 0.0009], ["O", 0.6689, 0.9692, 0.0559], ["Ga", 0.7231, 0.4812, 0.1225], ["O", 0.5258, 0.715, 0.4264], ["O", 0.9152, 0.6363, 0.7113], ["O", 0.2116, 0.365, 0.94], ["O", 0.1067, 0.6295, 0.548], ["O", 0.9956, 0.2768, 0.9636], ["Ga", 0.306, 0.3739, 0.359], ["Ga", 0.2594, 0.6493, 0.4834], ["O", 0.07, 0.1841, 0.7314], ["O", 0.0524, 0.1981, 0.441], ["Ta", 0.9723, 0.2432, 0.1396], ["Ga", 0.5853, 0.5996, 0.8923], ["Ga", 0.4971, 0.7554, 0.5766], ["O", 0.4322, 0.5832, 0.8481], ["Ga", 0.9688, 0.9665, 0.5592], ["Ga", 0.1709, 0.1571, 0.6098], ["Ga", 0.0577, 0.7216, 0.6834], ["O", 0.1773, 0.324, 0.5819], ["O", 0.7769, 0.1233, 0.8594], ["O", 0.3092, 0.7671, 0.9069], ["O", 0.6276, 0.2818, 0.6097], ["Ga", 0.0761, 0.448, 0.9753], ["O", 0.7181, 0.4866, 0.6294], ["O", 0.2302, 0.005, 0.2699], ["Ga", 0.2762, 0.4443, 0.6295], ["Ga", 0.4591, 0.0375, 0.6783], ["O", 0.83, 0.6489, 0.4768], ["O", 0.1413, 0.4133, 0.3433], ["O", 0.1438, 0.2158, 0.1594], ["O", 0.8607, 0.314, 0.7602], ["Ga", 0.7214, 0.1134, 0.0099], ["Ga", 0.1506, 0.1389, 0.311], ["O", 0.4952, 0.0977, 0.5095], ["Ga", 0.8447, 0.5114, 0.3763], ["Ga", 0.6448, 0.1351, 0.5439], ["O", 0.7921, 0.575, 0.2269], ["O", 0.4662, 0.9754, 0.8435], ["O", 0.7918, 0.8778, 0.8551], ["O", 0.2825, 0.2072, 0.3764], ["Ta", 0.4861, 0.7154, 0.2689], ["O", 0.4299, 0.9352, 0.0673], ["Ga", 0.3365, 0.4482, 0.8656], ["O", 0.394, 0.6585, 0.1192], ["Ga", 0.3075, 0.68, 0.7636], ["Ga", 0.5341, 0.3147, 0.7314], ["O", 0.5891, 0.5345, 0.0409], ["Ta", 0.9493, 0.1864, 0.8335], ["O", 0.2523, 0.8118, 0.4629], ["O", 0.5808, 0.7611, 0.9305], ["O", 0.7385, 0.589, 0.8294], ["Ga", 0.4459, 0.8463, 0.931], ["O", 0.6386, 0.0173, 0.6539], ["Ga", 0.2857, 0.9888, 0.1188], ["Ga", 0.9557, 0.9154, 0.8498], ["O", 0.577, 0.1833, 0.0047], ["Ga", 0.8956, 0.6567, 0.8812], ["O", 0.8411, 0.1583, 0.0971], ["Ga", 0.9425, 0.935, 0.2877], ["O", 0.6032, 0.8023, 0.1979], ["O", 0.465, 0.3164, 0.3804], ["O", 0.2013, 0.8448, 0.1218], ["O", 0.4782, 0.1737, 0.7786], ["Ga", 0.4374, 0.1529, 0.3717], ["O", 0.0228, 0.661, 0.1465], ["O", 0.3736, 0.6565, 0.6156], ["Ga", 0.7137, 0.8297, 0.992], ["O", 0.6247, 0.3601, 0.1745], ["O", 0.5007, 0.5389, 0.2688], ["O", 0.014, 0.7696, 0.8494], ["O", 0.9656, 0.8093, 0.5762], ["Ga", 0.0612, 0.3602, 0.4716], ["O", 0.6401, 0.7332, 0.649], ["O", 0.5178, 0.0801, 0.2578], ["Ga", 0.7633, 0.3527, 0.5473], ["O", 0.8427, 0.8555, 0.201], ["O", 0.9064, 0.0083, 0.7048], ["Ga", 0.2125, 0.8356, 0.3023], ["O", 0.1876, 0.5644, 0.0539], ["O", 0.9947, 0.088, 0.2496], ["O", 0.3783, 0.8309, 0.2755], ["Ga", 0.2543, 0.7115, 0.0502], ["O", 0.6159, 0.3929, 0.8442], ["Ta", 0.112, 0.5454, 0.2228], ["Ga", 0.7497, 0.0002, 0.7589], ["O", 0.9958, 0.0448, 0.922], ["O", 0.7668, 0.3808, 0.0059], ["O", 0.199, 0.7975, 0.7045], ["O", 0.9485, 0.5084, 0.9049]]}, "structure_after_r2scan": {"lattice_angstrom": [[11.425, 0.065, 0.079], [0.065, 11.434, 0.025], [0.079, 0.025, 11.53]], "sites_fractional": [["O", 0.0315, 0.4159, 0.1321], ["Ga", 0.5784, 0.4059, 0.3185], ["Ga", 0.879, 0.7055, 0.1665], ["Ga", 0.4258, 0.5036, 0.1204], ["Ta", 0.7705, 0.6347, 0.6303], ["O", 0.2231, 0.6447, 0.3065], ["O", 0.3231, 0.1349, 0.0326], ["O", 0.8848, 0.0035, 0.428], ["O", 0.8985, 0.2996, 0.2769], ["Ga", 0.271, 0.2896, 0.0742], ["O", 0.2216, 0.5377, 0.7611], ["Ga", 0.7929, 0.4267, 0.8513], ["O", 0.3845, 0.3793, 0.726], ["O", 0.7055, 0.4333, 0.4044], ["Ga", 0.2581, 0.9092, 0.5955], ["Ga", 0.9987, 0.7049, 0.4465], ["O", 0.9094, 0.4112, 0.4977], ["Ga", 0.4526, 0.1115, 0.9289], ["O", 0.299, 0.0639, 0.656], ["Ga", 0.5538, 0.953, 0.1726], ["O", 0.1231, 0.0106, 0.5509], ["O", 0.9914, 0.5777, 0.3406], ["O", 0.3014, 0.4093, 0.1935], ["O", 0.7745, 0.2006, 0.4784], ["O", 0.3142, 0.4883, 0.481], ["O", 0.8174, 0.7079, 0.0165], ["Ga", 0.8989, 0.1662, 0.3815], ["O", 0.0511, 0.8268, 0.3444], ["Ga", 0.5902, 0.3453, 0.0053], ["O", 0.4247, 0.8854, 0.6247], ["O", 0.4207, 0.38, 0.0048], ["O", 0.6706, 0.9671, 0.0549], ["Ga", 0.7237, 0.4814, 0.1208], ["O", 0.5255, 0.7141, 0.4236], ["O", 0.9166, 0.6331, 0.7092], ["O", 0.2106, 0.3639, 0.94], ["O", 0.1088, 0.6281, 0.5459], ["O", 0.9971, 0.2767, 0.9673], ["Ga", 0.3052, 0.3735, 0.3602], ["Ga", 0.2626, 0.6488, 0.4836], ["O", 0.0739, 0.1828, 0.7387], ["O", 0.0482, 0.1991, 0.4387], ["Ta", 0.9713, 0.2436, 0.1404], ["Ga", 0.5837, 0.5958, 0.8918], ["Ga", 0.4992, 0.7535, 0.5741], ["O", 0.43, 0.5824, 0.8486], ["Ga", 0.9705, 0.9662, 0.558], ["Ga", 0.1731, 0.1559, 0.6156], ["Ga", 0.058, 0.7198, 0.6809], ["O", 0.1743, 0.3224, 0.5842], ["O", 0.7773, 0.1239, 0.86], ["O", 0.3075, 0.7696, 0.9048], ["O", 0.6259, 0.2833, 0.6113], ["Ga", 0.0768, 0.4513, 0.9769], ["O", 0.7163, 0.4879, 0.6301], ["O", 0.2301, 0.0057, 0.2714], ["Ga", 0.2725, 0.4434, 0.6313], ["Ga", 0.4607, 0.0355, 0.682], ["O", 0.8304, 0.6481, 0.4752], ["O", 0.14, 0.4135, 0.3471], ["O", 0.1441, 0.216, 0.1611], ["O", 0.8642, 0.3142, 0.7636], ["Ga", 0.723, 0.1122, 0.0111], ["Ga", 0.1498, 0.1403, 0.3126], ["O", 0.4941, 0.099, 0.5101], ["Ga", 0.8448, 0.5117, 0.3726], ["Ga", 0.6427, 0.1368, 0.5439], ["O", 0.7937, 0.5741, 0.2237], ["O", 0.4686, 0.9742, 0.8441], ["O", 0.7911, 0.8769, 0.853], ["O", 0.2817, 0.2069, 0.3774], ["Ta", 0.4866, 0.7143, 0.2669], ["O", 0.4312, 0.9362, 0.0659], ["Ga", 0.3337, 0.4488, 0.8666], ["O", 0.3935, 0.6631, 0.117], ["Ga", 0.3077, 0.6806, 0.7628], ["Ga", 0.5332, 0.3161, 0.7346], ["O", 0.5874, 0.5332, 0.0412], ["Ta", 0.9507, 0.1869, 0.8392], ["O", 0.2553, 0.812, 0.4629], ["O", 0.5804, 0.7581, 0.9291], ["O", 0.7393, 0.589, 0.8299], ["Ga", 0.4451, 0.8447, 0.9315], ["O", 0.6391, 0.0198, 0.655], ["Ga", 0.286, 0.9909, 0.1203], ["Ga", 0.9552, 0.915, 0.8469], ["O", 0.5773, 0.1828, 0.0052], ["Ga", 0.8949, 0.6565, 0.8783], ["O", 0.8411, 0.1575, 0.0978], ["Ga", 0.9431, 0.9349, 0.2891], ["O", 0.6052, 0.7982, 0.1941], ["O", 0.4643, 0.315, 0.3745], ["O", 0.2015, 0.8481, 0.1224], ["O", 0.4781, 0.1743, 0.7811], ["Ga", 0.4373, 0.1512, 0.3718], ["O", 0.029, 0.6606, 0.1464], ["O", 0.3758, 0.655, 0.6152], ["Ga", 0.7121, 0.8268, 0.9889], ["O", 0.6277, 0.3587, 0.1743], ["O", 0.4954, 0.5375, 0.2668], ["O", 0.0136, 0.7679, 0.8454], ["O", 0.9656, 0.8082, 0.5744], ["Ga", 0.0587, 0.3591, 0.4742], ["O", 0.6414, 0.7348, 0.6475], ["O", 0.5171, 0.0765, 0.2579], ["Ga", 0.7573, 0.3559, 0.5425], ["O", 0.8444, 0.8535, 0.2058], ["O", 0.9079, 0.0075, 0.704], ["Ga", 0.2147, 0.8359, 0.3033], ["O", 0.1927, 0.5647, 0.0504], ["O", 0.9932, 0.0888, 0.2495], ["O", 0.38, 0.833, 0.2735], ["Ga", 0.252, 0.7146, 0.0488], ["O", 0.6135, 0.3951, 0.8462], ["Ta", 0.1181, 0.5426, 0.2234], ["Ga", 0.7504, 0.0022, 0.7587], ["O", 0.993, 0.0417, 0.9238], ["O", 0.7674, 0.3804, 0.0046], ["O", 0.1984, 0.7965, 0.7021], ["O", 0.9491, 0.5088, 0.9058]]}, "run_times": ["r²SCAN and HSE06 on the channel's crystal in our DFT code (8 atoms): 8 s on 16 vCPUs (Intel Xeon).", "melt, quench and vibrations of the glass with PET-MAD, 6 runs (120 atoms): 2,611 to 5,065 s each on 4 vCPUs (AMD EPYC).", "r²SCAN relaxation of the glass in our DFT code, 6 runs (120 atoms): 136 to 478 s each on 16 vCPUs (AMD EPYC, Intel Xeon).", "levels of the glass in our DFT code, once with HSE06 and twice with dielectric-dependent PBE0, 6 runs (120 atoms): 366 to 683 s each on 16 vCPUs (AMD EPYC).", "melt and quench of the insulator on the channel with PET-MAD, 10 runs (289 atoms): 728 to 1,948 s each on 16 vCPUs (AMD EPYC, Intel Xeon).", "r²SCAN relaxation of the stack in our DFT code, 10 runs (385 atoms): 192 to 525 s each on 16 vCPUs (AMD EPYC, Intel Xeon)."]}